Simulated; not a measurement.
{"formula": "NbPt3Zn2", "space_group": "P4/mmm", "property": "plasma frequency and Fermi velocity", "method": {"name": "r²SCAN", "program": "The DFT code and BoltzTraP2 26.3.1", "known_error": "In our tests on 28 metals, its plasma frequencies missed the measured ones by 13% in the median and were mostly too high, most of all in the magnets Fe and FeSn, at 1.7 and 2.6 times the measured."}, "notes": ["BoltzTraP2 interpolated the bands from 540 irreducible k-points. The sums over the Fermi surface are at 300 K, without spin–orbit coupling. The plasma frequency is Drude's, unscreened. All electrons are taken to have one mean free path λ, which isn't calculated. Correlations that make electrons heavier are left out."], "structure": {"cell": {"a": 2.85, "c": 10.956}, "sites": [["Nb", "1a", 0, 0, 0], ["Pt", "1d", 0.5, 0.5, 0.5], ["Pt", "2h", 0.5, 0.5, 0.1798], ["Zn", "2g", 0, 0, 0.3427]], "relaxed_in": "r²SCAN", "starting_structure": "a calculated one from the Alexandria database"}, "values": {"plasma_frequency_eV": 5.83, "rms_fermi_velocity_1e5_m_per_s": 7.54, "resistivity_times_mean_free_path_1e-16_ohm_m2": 11.9, "lowest_plasma_frequency_eV": 5.78, "highest_plasma_frequency_eV": 5.91, "resistivity_times_mean_free_path_along_best_axis_1e-16_ohm_m2": 11.7, "resistivity_times_mean_free_path_along_worst_axis_1e-16_ohm_m2": 12.1}, "ground_state": {"method": "r²SCAN", "program": "dft", "energy_above_hull_meV_per_atom": 11, "magnetic_order": "none"}, "notes_on_the_results": {"notes": ["The plasma frequency is 5.78 eV in the ab plane and 5.91 along c, with a root mean square of 5.83. On their own k-mesh, these sums have 0.34 states per eV and atom at the Fermi level.", "The resistivity times λ is 12.1 × 10⁻¹⁶ Ω m² in the ab plane and 11.7 along c, with a harmonic mean of 11.9."]}, "run_times": {"this_property": ["r²SCAN single point with band energies, 4 runs (6 atoms, 484 k-points): from 13 s (bands at 90 k-points) to 17 s (bands at 320 k-points) on 4 vCPUs (AMD EPYC), summing to 61 s.", "r²SCAN single point with band energies (6 atoms, 484 k-points, bands at 540 k-points): 12 s on 16 vCPUs (AMD EPYC).", "BoltzTraP2, band interpolation and Boltzmann transport, 3 runs (6 atoms): from 15 s (8 bands, 225 irreducible k-points) to 16 s (10 bands, 90 irreducible k-points) on 4 vCPUs (AMD EPYC), summing to 46 s.", "Together these used 10 vCPU-minutes."]}}